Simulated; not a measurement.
{"formula": "C13H17N3O", "space_group": "Cc", "property": "orbital make-up of the electronic states", "method": {"name": "r²SCAN+rVV10, with Löwdin's projections of the states", "program": "our DFT code", "known_error": "In our tests on 61 crystals, our DFT code and VASP agreed within 0.05 eV on a centre and 1 point on a share nine times in ten, but another choice of orbitals often changes a share by 10 to 60% of itself, and typically moves a centre by 0.1 eV, or by 0.3 for an early metal's d and 0.7 for a metal's p."}, "notes": ["Our DFT code projects the states on free atoms' orbitals, made orthogonal by Löwdin's method, and our own script averages over energy, so counts and shares are approximate.", "A shell's centre is the mean energy of the middle 80% of its filled states, over all its element's atoms, and its marks are the means around their 10% and 90% points. Its count includes its share of the bonds, so a formally empty shell has one too.", "What a shell has below the lowest energy that is counted, as in the 2s bands of N, O and F, is left out, so its count can be short.", "Energies are from the valence-band top, and states are counted down to −12 eV. A shell may have gaps between its marks, so its centre is a mean and needn't be a level. Weight in a distant band can pull a mark far out, and the centre too.", "The shares of the highest filled and the lowest empty state are means over any states that are degenerate with them. Those within 0.3 eV can differ, since a flatter band nearby can outweigh that state.", "The rest of the states lies in shells that aren't named, such as most elements' outer s, or in no orbital, as between the atoms.", "The remaining notes are on the crystal's structure and ground state.", "In a crystal of molecules, the gap in r²SCAN+rVV10 was typically 35 to 45% narrower than by G₀W₀ in our tests."], "structure": {"cell": {"a": 15.325, "b": 9.556, "c": 7.873, "beta": 97.79}, "sites": [["C", "4a", 0, 0.0615, 0], ["C", "4a", 0.0513, 0.1967, 0.0447], ["C", "4a", 0.0612, 0.2968, 0.8915], ["C", "4a", 0.0968, 0.4256, 0.9959], ["C", "4a", 0.1165, 0.2467, 0.7705], ["C", "4a", 0.1435, 0.1598, 0.1358], ["C", "4a", 0.1924, 0.4061, 0.0741], ["C", "4a", 0.1986, 0.2859, 0.2032], ["C", "4a", 0.3646, 0.3319, 0.5803], ["C", "4a", 0.3747, 0.1, 0.7372], ["C", "4a", 0.3869, 0.1625, 0.9067], ["C", "4a", 0.402, 0.4178, 0.445], ["C", "4a", 0.4109, 0.8081, 0.1028], ["H", "4a", -0.0031, 0.3187, 0.8177], ["H", "4a", 0.0091, -0.0056, 0.1136], ["H", "4a", 0.0314, 0.0058, 0.9031], ["H", "4a", 0.085, 0.4773, 0.4238], ["H", "4a", 0.1361, 0.0887, 0.2415], ["H", "4a", 0.1767, 0.1004, 0.0441], ["H", "4a", 0.1751, 0.3222, 0.3207], ["H", "4a", 0.2163, 0.5033, 0.1371], ["H", "4a", 0.2327, 0.3858, 0.972], ["H", "4a", 0.267, 0.2538, 0.2371], ["H", "4a", 0.2942, 0.3123, 0.5469], ["H", "4a", 0.3041, 0.0834, 0.6988], ["H", "4a", 0.3735, 0.3883, 0.7023], ["H", "4a", 0.37, 0.4801, 0.9329], ["H", "4a", 0.3897, 0.366, 0.32], ["H", "4a", 0.3984, 0.1338, 0.4813], ["H", "4a", 0.4073, -0.0017, 0.7428], ["O", "4a", 0.0424, 0.4298, 0.1316], ["N", "4a", 0.006, 0.7102, 0.6545], ["N", "4a", 0.1599, 0.2058, 0.672], ["N", "4a", 0.3958, 0.212, 0.0418]], "relaxed_in": "r²SCAN+rVV10", "starting_structure": "a measured one from the Crystallography Open Database"}, "values": {"filled_shells": {"C 2p": {"electrons_per_atom": 2.8, "centre_eV": -5.05, "lower_mark_eV": -9.1, "upper_mark_eV": -2.3}, "H 1s": {"electrons_per_atom": 0.7, "centre_eV": -5.14, "lower_mark_eV": -9.6, "upper_mark_eV": -2.3}, "O 2p": {"electrons_per_atom": 4.4, "centre_eV": -3.98, "lower_mark_eV": -9.0, "upper_mark_eV": -0.4}, "N 2p": {"electrons_per_atom": 3.4, "centre_eV": -3.64, "lower_mark_eV": -7.2, "upper_mark_eV": -1.3}}, "shares_within_0.3_eV_of_the_valence_band_top_percent": {"N 2p": 43, "O 2p": 32, "C 2p": 13, "H 1s": 4, "the rest": 8}, "shares_within_0.3_eV_of_the_conduction_band_bottom_percent": {"C 2p": 41, "N 2p": 32, "H 1s": 11, "O 2p": 2, "the rest": 14}, "shares_of_the_highest_filled_state_percent": {"N 2p": 41, "O 2p": 35, "C 2p": 13, "H 1s": 4, "the rest": 7}, "shares_of_the_lowest_empty_state_percent": {"C 2p": 39, "N 2p": 30, "H 1s": 19, "the rest": 12}}, "ground_state": {"method": "r²SCAN+rVV10", "program": "our DFT code", "energy_above_hull_meV_per_atom": 228, "magnetic_order": "none"}, "notes_on_the_results": {"notes": ["The remaining notes are on the crystal's structure and ground state.", "Its volume ends 6% smaller than in the measured structure from which it began. The calculation leaves out thermal and zero-point expansion."]}, "run_times": {"this_property": ["Our DFT code, r²SCAN+rVV10 single point with density of states (68 atoms, 36 k-points, 7×7×7 k-mesh for the density of states): 3.8 min on 16 vCPUs (AMD EPYC)."]}}